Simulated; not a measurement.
{"formula": "CoN", "space_group": "F-43m", "property": "Raman spectrum", "method": {"name": "harmonic modes at Γ, from force constants by displacements in r²SCAN", "program": "The DFT code, with our own scripts for the modes and their symmetries", "known_error": "In our tests on 8 metals, half of 23 measured Raman lines were met within 2.1%, but three were 13 to 15% off."}, "notes": ["The lines' areas aren't calculated.", "The magnetic order has less symmetry than the atoms, and the modes are averaged over its domains, so any splitting that it causes is left out.", "Scattering by magnons is left out.", "The k-points can move a metal's low modes far: in our tests a denser mesh raised one by half in one metal, and made a large imaginary one real in another.", "The remaining notes are on the crystal's structure and ground state.", "r²SCAN can give a metal moments that are too large, or that the real one lacks, and can choose the wrong order.", "r²SCAN puts the magnetic metals Cr, Fe and Co too low in energy beside many of their compounds, so this crystal's energy above the hull may be too high."], "caution": "Some of these results are doubtful; see the notes after them.", "structure": {"cell": {"a": 4.252}, "sites": [["Co", "4a", 0, 0, 0], ["N", "4c", 0.25, 0.25, 0.25]], "relaxed_in": "r²SCAN", "starting_structure": "a calculated one from the Materials Project"}, "values": {"lines_allowed_by_symmetry": 1, "strongest_line_cm-1": 609, "strongest_line_percent_of_area": null, "strongest_line_efficiency_1e-9_per_cm_per_sr": null, "total_efficiency_1e-9_per_cm_per_sr": null, "lines": [{"frequency_cm-1": 609, "symmetry": "T2", "kinetic_energy_and_motion": "N 81%, Co 19%"}], "optical_modes_by_where_symmetry_allows_them": {"Raman and infrared": "T2"}}, "ground_state": {"method": "r²SCAN", "program": "dft", "energy_above_hull_meV_per_atom": 119, "magnetic_order": "antiferromagnetic"}, "notes_on_the_results": {"notes": ["In r²SCAN the crystal has no gap, so any laser would be in resonance.", "A separate calculation of its harmonic spectrum, by frozen waves, found no imaginary mode at its own wavevectors.", "The remaining notes are on the crystal's structure and ground state.", "In its magnetic order, a distortion strains the crystal by up to 1.9%, which is averaged out in the structure that is given."]}, "run_times": {"this_property": ["r²SCAN finite-difference Γ-point phonons with their ground state (4 atoms, 5,120 k-points, spin-polarised): 4.3 min on 16 vCPUs (AMD EPYC)."]}}